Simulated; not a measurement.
{"material": "amorphous Si₇₀La₂₅Zr₅ oxide", "nominal_atomic_percent": {"La": 8.7, "O": 65.22, "Si": 24.35, "Zr": 1.74}, "how_its_cells_were_made": "The learned potential PET-MAD-S 1.6 cooled 6 melts of about 99 atoms (starting temperature 4000 to 4500 K) at 87 to 99 K/ps, with its pressure corrected to DFT's, to 45% of their starting temperature, and then to 300 K in a few ps. VASP, in r²SCAN+rVV10 without spin, then relaxed each glass's atoms and volume at 0 K. Springs kept the hot anions from pairing. So fast a quench leaves more disorder than a real glass has, and the composition may really crystallise or unmix.", "cell": "Number 6 of 6. One cell's values scatter about the glass's.", "atoms_in_the_cell": {"La": 10, "O": 65, "Si": 24, "Zr": 1}, "structure": {"method": "A learned potential's quench, last relaxed in r²SCAN+rVV10 by our DFT code.", "cubic_cell_side_angstrom": 11.24, "positions_angstrom": {"La": [[4.44, 9.15, 3.37], [1.9, 2.18, 2.01], [10.05, 6.53, 9.24], [3.95, 10.7, 7.0], [2.98, 3.07, 5.45], [0.74, 8.53, 6.38], [7.74, 3.58, 3.58], [7.77, 7.23, 5.48], [9.73, 3.99, 6.37], [9.29, 7.73, 1.85]], "O": [[0.42, 8.02, 4.09], [6.3, 6.89, 9.43], [4.71, 3.07, 7.08], [7.46, 3.34, 6.37], [1.37, 9.38, 10.86], [7.15, 1.07, 9.85], [9.55, 11.2, 10.41], [10.5, 2.82, 10.81], [3.32, 8.8, 5.76], [8.22, 11.24, 1.34], [7.31, 5.73, 2.39], [3.41, 9.06, 9.2], [1.52, 5.21, 8.89], [0.8, 8.0, 8.77], [10.43, 5.88, 0.2], [2.42, 6.42, 6.75], [6.24, 9.78, 2.27], [2.42, 4.27, 3.15], [0.62, 1.81, 8.77], [1.68, 4.72, 0.23], [9.64, 8.9, 6.11], [8.24, 10.73, 8.1], [4.61, 5.54, 2.19], [1.02, 1.67, 4.07], [5.99, 9.24, 10.34], [9.27, 1.85, 8.63], [5.93, 7.25, 0.75], [5.57, 7.59, 4.54], [11.08, 3.79, 1.8], [6.33, 4.41, 8.92], [5.68, 2.44, 4.85], [9.69, 2.4, 4.43], [3.92, 1.94, 3.08], [3.91, 4.85, 10.02], [5.0, 2.54, 10.3], [11.06, 6.22, 7.05], [3.79, 9.62, 0.5], [6.28, 0.95, 6.98], [0.67, 6.37, 2.13], [2.48, 1.36, 6.91], [4.62, 0.03, 9.64], [10.39, 10.97, 4.44], [6.08, 4.62, 0.29], [8.21, 6.04, 7.77], [5.76, 6.31, 7.0], [8.76, 5.37, 4.77], [2.02, 0.02, 1.47], [10.3, 9.64, 1.24], [2.84, 6.87, 3.62], [8.67, 8.87, 3.77], [6.09, 9.61, 6.94], [10.34, 4.16, 8.66], [6.52, 1.09, 2.99], [2.5, 7.02, 10.54], [5.67, 0.56, 0.67], [4.63, 11.19, 4.64], [1.13, 4.07, 6.46], [10.52, 1.15, 1.43], [8.3, 7.83, 10.88], [2.09, 8.69, 2.12], [7.97, 10.84, 5.46], [1.18, 10.58, 7.5], [8.53, 3.01, 1.51], [11.05, 1.4, 6.37], [4.22, 5.15, 4.81]], "Si": [[6.67, 5.85, 8.26], [6.7, 11.22, 1.8], [8.56, 0.55, 9.27], [6.08, 2.54, 6.48], [1.97, 8.36, 9.76], [6.71, 7.82, 10.67], [4.47, 9.75, 10.28], [9.72, 11.05, 0.81], [3.53, 5.37, 3.36], [7.16, 10.79, 6.86], [10.84, 1.29, 4.73], [1.0, 0.94, 7.42], [6.03, 5.78, 1.44], [2.2, 9.81, 0.94], [2.44, 5.44, 10.2], [5.14, 1.27, 3.85], [1.43, 7.49, 3.02], [5.66, 1.09, 10.4], [0.34, 5.18, 1.06], [10.55, 2.67, 9.22], [5.34, 4.12, 10.18], [1.24, 5.44, 7.28], [10.01, 2.69, 1.09], [9.22, 9.92, 4.9]], "Zr": [[4.22, 6.94, 5.89]]}}, "density": {"method": "The volume that VASP's r²SCAN+rVV10 gave after the learned potential's quench.", "known_error": "It was 4% from the measured density (root mean square) in 45 oxide glasses and dense films.", "g_per_cm3": 3.74}, "thermal_conductivity": {"method": "Calculated by the harmonic theory of Allen and Feldman, in r²SCAN+rVV10 without spin, by our plane-wave PAW DFT code. That relaxed the cell's atoms again at its volume, to 0.003 eV/Å, and found its force constants by perturbation theory, at 500 eV and Γ. They were interpolated to 4×4×4 wavevectors, with the long-ranged forces of the Born charges. A mode's diffusivity sums its couplings to the others by the heat flux, and we gave that sum's delta function a Gaussian's standard deviation of 1.3 meV, which is four spacings of the lower half of the modes. The modes have Bose–Einstein statistics, and the structure is frozen at every temperature. Anharmonicity, the long free paths of sound waves, any electrons' heat and a film's interfaces are left out.", "known_error": "It usually reads low, and it failed its check on films. For about 55 bulk oxide glasses at room temperature, it gave a median 0.8 of the measured value, and 0.65 to 1.1 for eight in ten. About a quarter of those were measured as diffusivities, which we multiplied by our own heat capacities. For 19 oxide and nitride films the median was 0.8 too, but that range was 0.5 to 1.6, and it predicted the changes between one laboratory's films no better than assuming none. In–Zn and In–Ga–Zn oxides read 0.45 to 0.75, and no oxide of Hf or Zr could be checked. Other temperatures are nearly unchecked, and the cold values can be much lower still, as Si₃N₄'s was at 100 K.", "at_300_k_w_per_m_k": 0.647, "along_x_y_and_z_at_300_k_w_per_m_k": [0.615, 0.679, 0.646], "by_temperature_w_per_m_k": {"100 K": 0.356, "150 K": 0.469, "200 K": 0.548, "250 K": 0.605, "300 K": 0.647, "400 K": 0.704, "500 K": 0.74, "600 K": 0.764}}, "dielectric_response": {"method": "Perturbation theory in r²SCAN+rVV10 by our DFT code, on a shifted 2×2×2 mesh, with the ions' part from the harmonic modes at Γ. One soft mode can dominate that part in a cell.", "known_error": "These weren't themselves checked against measurements. In 356 oxide cells both constants were a median 2% above those of a method in VASP, whose static constant erred by about 25% against measured oxides. That one was 1.6 to 1.8 times too high for five of nine films with much La or Zr, and only 0.4 to 0.6 of the four highest measured constants, those of Nb₂O₅, SrTa₂O₆, LaLuO₃ and a bismuth borate.", "electronic_dielectric_constant": 2.86, "static_dielectric_constant": 8.99, "mean_born_charges_e": {"La": 3.92, "O": -1.9, "Si": 3.33, "Zr": 4.61}}, "run_times": ["r²SCAN+rVV10 relaxation, perturbation theory with a field and Allen–Feldman sums in our DFT code (100 atoms): 537 s on 16 vCPUs (AMD EPYC)."]}